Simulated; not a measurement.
{"formula": "PtIn", "space_group": "C2/m", "property": "relaxed structure and formation energy", "method": {"name": "r²SCAN", "program": "our DFT code", "known_error": "On alloys and other crystals with few anions or none in our tests, it missed measured formation enthalpies by 0.05 eV per atom and volumes by 1.5% on average."}, "notes": ["A learned potential took the relaxation's first steps, and DFT finished it. No distortion of lower symmetry was looked for, except any that an order of spins or orbitals brings, so the crystal may be unstable against one.", "The values with spin–orbit coupling rest on a further run, with no atom moved. All the others leave it out. In our tests on six compounds, our DFT code and VASP differed by 0.01 eV per atom on average in the coupling's effect on the formation energy.", "The hull is built from a list of measured and predicted phases of these elements, in the same method. Most of those were relaxed by a learned potential and then loosely by DFT, which in a few left the potential's cell as it was.", "In our tests the cohesive energies of 22 transition metals missed by 0.4 eV per atom on average, and a compound carries its elements' errors in proportion.", "The states at the Fermi level are averaged over about 0.1 eV.", "A label such as Pt1 counts that element's sites, in the structure's order.", "The formation energy is relative to fcc Pt and tetragonal In.", "A real form can lie above another if it is made at high pressure or temperature. DFT can also misrank two forms, as r²SCAN puts rutile above anatase, and hcp Co above bcc."], "structure": {"cell": {"a": 13.214, "b": 4.446, "c": 7.66, "beta": 123.1}, "sites": [["Pt", "2a", 0, 0, 0], ["Pt", "4i", 0.1088, 0, 0.4416], ["Pt", "4i", 0.2598, 0, 0.2617], ["In", "2d", 0, 0.5, 0.5], ["In", "4i", 0.1487, 0, 0.844], ["In", "4i", 0.3719, 0, 0.758]], "relaxed_in": "r²SCAN", "before_relaxation": {"source": "a calculated one from the Materials Project", "space_group": "C2/m", "cell": {"a": 13.241, "b": 4.449, "c": 7.673, "beta": 123.21}, "sites": [["Pt", "2a", 0, 0, 0], ["Pt", "4i", 0.1084, 0, 0.4406], ["Pt", "4i", 0.2595, 0, 0.2611], ["In", "2d", 0, 0.5, 0.5], ["In", "4i", 0.1489, 0, 0.8436], ["In", "4i", 0.3712, 0, 0.7565]]}}, "values": {"formation_energy_eV_per_atom": -0.572, "energy_above_hull_meV_per_atom": 54, "cohesive_energy_eV_per_atom": 4.61, "band_gap_eV": 0.0, "states_at_fermi_level_per_eV_per_atom": 0.33, "unenhanced_sommerfeld_coefficient_mJ_per_K2_per_mol_of_atoms": 0.77, "density_g_per_cm3": 13.65, "volume_Å3_per_atom": 18.85, "magnetic_order": "none", "formation_energy_with_spin_orbit_eV_per_atom": -0.537, "band_gap_with_spin_orbit_eV": 0.0, "states_at_fermi_level_with_spin_orbit_per_eV_per_atom": 0.33, "dimensions_of_bonding": 3, "is_polar": false, "nearest_neighbours_Å": {"Pt–In": 2.66}, "neighbours": {"Pt1": "6 In at 2.80 Å and 4 Pt (2 at 2.86 and 2 at 2.88 Å)", "Pt2": "7 In at 2.79 to 2.96 Å and 4 Pt (1 at 2.86, 2 at 2.97 and 1 at 2.98 Å)", "Pt3": "7 In (6 at 2.66 to 2.85 and 1 at 3.24 Å) and 4 Pt (1 at 2.88, 2 at 2.97 and 1 at 2.98 Å)", "In1": "6 Pt (2 at 2.66 and 4 at 2.81 Å) and 6 In (4 at 3.18 and 2 at 3.23 Å)", "In2": "6 Pt at 2.69 to 2.87 Å and 5 In (2 at 3.18, 2 at 3.29 and 1 at 3.35 Å)", "In3": "8 Pt at 2.78 to 3.24 Å and 3 In (1 at 3.23, 1 at 3.35 and 1 at 3.39 Å)"}, "lowest_mixture_of_other_formulas": [{"formula": "Pt3In2", "space_group": "P6_3/mmc", "share_of_atoms": 0.625, "formation_energy_eV_per_atom": -0.583, "structure_is_from": "the Materials Project"}, {"formula": "PtIn2", "space_group": "Fm-3m", "share_of_atoms": 0.375, "formation_energy_eV_per_atom": -0.608, "structure_is_from": "the Materials Project"}], "energy_above_that_mixture_meV_per_atom": 21}, "notes_on_the_results": {"notes": ["The crystal lies 54 meV per atom above another structure of this formula, one from OQMD in space group P6_3/mmc. That structure has a formation energy of −0.626 eV per atom and 20.3 Å³ per atom, and is listed with 4 atoms in its primitive cell. On its own mesh of k-points, that structure's gap is zero in r²SCAN.", "The relaxed crystal is itself among the listed phases, one from the Materials Project, and the Materials Project or the COD lists a sample in its space group.", "No lower state came from starting with parallel spins."]}, "run_times": {"relaxation_and_ground_state": ["Our DFT code, r²SCAN single point, 2 runs (10 atoms): 22 s (45 k-points, spin-polarised) and 29 s (192 k-points, light settings) on 4 vCPUs (Intel Xeon).", "Our DFT code, r²SCAN single point, 3 runs (10 atoms): from 14 s (540 k-points) to 22 s (192 k-points, spin-polarised, light settings) on 16 vCPUs (Intel Xeon), summing to 51 s.", "Our DFT code, r²SCAN relaxation (10 atoms, 225 k-points, 6 steps): 37 s on 16 vCPUs (Intel Xeon).", "Our DFT code, r²SCAN single point with band energies (10 atoms, 240 k-points, bands at 314 k-points): 22 s on 16 vCPUs (Intel Xeon).", "Our DFT code, r²SCAN single point with density of states (10 atoms, 108 k-points, 864-point k-mesh for the density of states): 14 s on 16 vCPUs (Intel Xeon).", "Our DFT code, r²SCAN+SOC single point with density of states (10 atoms, 108 k-points, 864-point k-mesh for the density of states): 3.6 min on 16 vCPUs (Intel Xeon).", "Together these used 94 vCPU-minutes."]}}